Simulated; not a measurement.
{"formula": "Li2VOF4", "space_group": "Cc", "property": "orbital make-up of the electronic states", "method": {"name": "r²SCAN+U (U = 1 eV on V), with Löwdin's projections of the states", "program": "our DFT code", "known_error": "In our tests on eleven compounds of Cr to Ni, VASP's U, which acts on other orbitals than our DFT code's, gave the d states 1 to 9 points more of the valence edge, in one made the lowest empty state another band's, and moved the d states' centre up by up to 0.4 eV and the anion's p down by up to 0.6 in the five where those were compared, while another choice of orbitals often changes a share by 10 to 60% of itself."}, "notes": ["Our DFT code projects the states on free atoms' orbitals, made orthogonal by Löwdin's method, and our own script averages over energy, so counts and shares are approximate.", "A shell's centre is the mean energy of the middle 80% of its filled states, over all its element's atoms, and its marks are the means around their 10% and 90% points. Its count includes its share of the bonds, so a formally empty shell has one too.", "What a shell has below the lowest energy that is counted, as in the 2s bands of N, O and F, is left out, so its count can be short.", "Energies are from the valence-band top, and states are counted down to −12 eV. A shell may have gaps between its marks, so its centre is a mean and needn't be a level. Weight in a distant band can pull a mark far out, and the centre too.", "The U lowers the filled states of the shell that it acts on and raises the empty ones, so these figures depend on its size.", "The shares of the highest filled and the lowest empty state are means over any states that are degenerate with them. Those within 0.3 eV can differ, since a flatter band nearby can outweigh that state.", "The rest of the states lies in shells that aren't named, such as most elements' outer s, or in no orbital, as between the atoms. Most metals' empty p shells aren't projected on, so their neighbours' counts and shares take in part of that weight.", "The remaining notes are on the crystal's structure and ground state.", "In our tests on five chlorides and bromides, the gap in r²SCAN with a U was up to 1.5 eV too narrow. We have tested no fluoride, whose gap may be several eV too narrow.", "r²SCAN+U can choose the wrong magnetic order, or give one to a crystal that really has none.", "A U can give moments to a compound with one d electron that really has none, as it does the metal SrVO₃, and VO₂, whose ions really pair."], "caution": "The crystal's structure or ground state is in some doubt; see the notes after the results.", "values": {"filled_shells": {"V 3d": {"electrons_per_atom": 2.8, "centre_eV": -3.54, "lower_mark_eV": -5.8, "upper_mark_eV": 0.0}, "O 2p": {"electrons_per_atom": 4.8, "centre_eV": -3.5, "lower_mark_eV": -5.7, "upper_mark_eV": -2.4}, "F 2p": {"electrons_per_atom": 5.7, "centre_eV": -4.22, "lower_mark_eV": -5.5, "upper_mark_eV": -2.9}}, "shares_within_0.3_eV_of_the_valence_band_top_percent": {"V 3d": 77, "F 2p": 20, "O 2p": 1, "the rest": 2}, "shares_within_0.3_eV_of_the_conduction_band_bottom_percent": {"V 3d": 78, "O 2p": 12, "F 2p": 8, "the rest": 2}, "shares_of_the_highest_filled_state_percent": {"V 3d": 77, "F 2p": 21, "O 2p": 1, "the rest": 2}, "shares_of_the_lowest_empty_state_percent": {"V 3d": 79, "O 2p": 11, "F 2p": 9, "the rest": 1}, "other_spins_edge_below_the_valence_band_top_eV": 2.27, "other_spins_edge_above_the_conduction_band_bottom_eV": 0.8, "top_and_bottom_have_opposite_spins": false}, "structure": {"cell": {"a": 3.693, "b": 9.663, "c": 9.901, "beta": 90.64}, "sites": [["Li", "4a", 0, 0.1388, 0], ["Li", "4a", 0.0031, 0.1886, 0.6751], ["V", "4a", 0.0595, 0.1349, 0.3679], ["O", "4a", 0.002, 0.3447, 0.8584], ["F", "4a", -0.0015, 0.2255, 0.188], ["F", "4a", 0.0099, 0.0508, 0.5383], ["F", "4a", 0.4906, 0.4534, 0.3056], ["F", "4a", 0.4987, 0.1965, 0.9759]], "relaxed_in": "r²SCAN+U (U = 1 eV on V)", "starting_structure": "a calculated one from the Materials Project"}, "ground_state": {"method": "r²SCAN+U", "program": "our DFT code", "energy_above_hull_meV_per_atom": 19, "magnetic_order": "ferromagnetic", "kind_of_order_is_decided_in_this_method": false}, "notes_on_the_results": {"notes": ["The remaining notes are on the crystal's structure and ground state.", "Another structure of this formula, one from the Materials Project in space group Cc too but with its atoms arranged differently, lies 12 meV per atom below the crystal.", "The magnetic order is undecided, since the lowest states are too close to rank with confidence.", "The electrons with a U may settle in several states, and this is the lowest that a search found in this cell."]}, "run_times": {"this_property": ["Our DFT code, r²SCAN+U single point with density of states (16 atoms, 147 k-points, 1,536-point k-mesh for the density of states, spin-polarised): 2.2 min on 16 vCPUs (Intel Xeon)."]}}